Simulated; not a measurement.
{"formula": "ErCdGa", "space_group": "P-62m", "property": "plasma frequency and Fermi velocity", "method": {"name": "r²SCAN", "program": "Our DFT code and BoltzTraP2 26.3.1", "known_error": "In our tests on 28 metals, its plasma frequencies missed the measured ones by 13% in the median and were mostly too high, most of all in the magnets Fe and FeSn, at 1.7 and 2.6 times the measured."}, "notes": ["BoltzTraP2 interpolated the bands from 1540 irreducible k-points. The sums over the Fermi surface are at 300 K, without spin–orbit coupling. The plasma frequency is Drude's, unscreened. All electrons are taken to have one mean free path λ, which isn't calculated. Correlations that make electrons heavier are left out.", "The remaining notes are on the crystal's structure and ground state.", "Er is calculated as trivalent, with its 4f electrons held in the core, so their moment and levels are left out. Its PAW file is pslibrary's, regenerated with an added f projector that was set by agreement with VASP."], "values": {"plasma_frequency_eV": 1.83, "rms_fermi_velocity_1e5_m_per_s": 4.85, "resistivity_times_mean_free_path_1e-16_ohm_m2": 75.5, "lowest_plasma_frequency_eV": 1.31, "highest_plasma_frequency_eV": 2.56, "resistivity_times_mean_free_path_along_best_axis_1e-16_ohm_m2": 39.7, "resistivity_times_mean_free_path_along_worst_axis_1e-16_ohm_m2": 137}, "structure": {"cell": {"a": 7.146, "c": 4.347}, "sites": [["Er", "3f", 0.4252, 0, 0], ["Cd", "3g", 0.7508, 0, 0.5], ["Ga", "1a", 0, 0, 0], ["Ga", "2d", "1/3", "2/3", 0.5]], "relaxed_in": "r²SCAN", "starting_structure": "a calculated one from the Materials Project"}, "ground_state": {"method": "r²SCAN", "program": "our DFT code", "energy_above_hull_meV_per_atom": 0, "magnetic_order_without_4f_moments": "none"}, "notes_on_the_results": {"notes": ["The plasma frequency is 1.31 eV in the ab plane and 2.56 along c, with a root mean square of 1.83.", "The resistivity times λ is 137 × 10⁻¹⁶ Ω m² in the ab plane and 39.7 along c, with a harmonic mean of 75.5.", "The remaining notes are on the crystal's structure and ground state.", "An estimate puts this formula's other structure higher. It rests on a stored DFT result in VASP's r²SCAN, shifted by a fit to the scale of our DFT code's r²SCAN. Only the shift depends on a structure that a learned potential relaxed."]}, "run_times": {"this_property": ["Our DFT code, r²SCAN single point with band energies, 2 runs (9 atoms, 324 k-points): 31 s (bands at 96 k-points) and 47 s (bands at 48 k-points) on 4 vCPUs.", "Our DFT code, r²SCAN single point with band energies, 7 runs (9 atoms, 324 k-points): from 37 s (bands at 320 k-points) to 2.5 min (bands at 1,540 k-points) on 16 vCPUs, summing to 7.0 min.", "BoltzTraP2, band interpolation and Boltzmann transport, 5 runs (9 atoms, 6 bands): from 3 s (231 irreducible k-points) to 29 s (1,540 irreducible k-points) on 4 vCPUs, summing to 47 s.", "Together these used 2.0 vCPU-hours."]}}